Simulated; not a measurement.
{"formula": "Ca2MgZn", "space_group": "P4/mmm", "property": "optical response and colour of a metal", "method": {"name": "r²SCAN", "program": "dft", "known_error": "In our tests on 21 metals, its reflectance near 633 nm missed the measured one by 4 percentage points in the median, but by 19 to 28 in copper, TiN and AuAl₂, and in an earlier test by 38 in VN."}, "notes": ["The spectrum is that of independent particles, without local fields or spin–orbit coupling. The free electrons' damping isn't calculated, but taken as 0.1 eV. The transitions between bands are smeared by 0.1 eV, and their lifetimes, which would smooth peaks and dips, are left out.", "A reflectance is a flat surface's at normal incidence, and the colour is that of its mirror reflection in daylight. They and ε are means over polarisations. The film is free-standing and has that mean ε, and the sunlight is AM1.5G. The sphere is far smaller than the wavelength, and a value for a range is a mean over photon energy. The dip is the lowest clear local minimum from 390 to 750 nm, and its place is only rough.", "The lowest plasmon is taken as the first energy at which ε₁ rises through zero with an ε₂ under 2, or under 5 if that zero is sharp. The strongest peak of energy loss can lie far higher. Over 8 eV ε₁ often grazes zero, so the plasmon can be many eV wide, and another zero could have counted. Its energy hasn't been tested against measurement."], "structure": {"cell": {"a": 3.706, "c": 8.068}, "sites": [["Ca", "2g", 0, 0, 0.2803], ["Mg", "1c", 0.5, 0.5, 0], ["Zn", "1d", 0.5, 0.5, 0.5]], "relaxed_in": "r²SCAN", "starting_structure": "a calculated one from the Alexandria database"}, "values": {"unscreened_plasma_energy_of_free_electrons_eV": 5.42, "least_unscreened_plasma_energy_over_polarisations_eV": 5.32, "polarisation_of_plasmon_and_onset": "none, as they are those of the mean ε", "lowest_plasmon_eV": 10.73, "interband_onset_eV": null, "reflectance_percent": {"450 nm": 61, "550 nm": 58, "633 nm": 60, "650 nm": 61}, "permittivity_at_633_nm": {"ε1": -6.6, "ε2": 9.2}, "dip_in_reflectance": {"wavelength_nm": 570, "reflectance_percent": 57}, "interband_ε2": {"0.5 eV": 69, "0.75 eV": 20, "1 eV": 8.4, "1.25 eV": 5.8, "1.5 eV": 7.6, "2 eV": 8.8, "3 eV": 5.0, "5 eV": 2.7}, "plasmonic_quality_−ε1/ε2_at_633_nm": 0.71, "colour_CIELAB": {"L*": 81, "a*": 1, "b*": -1, "C*": 2}, "sunlight_absorbed_by_an_opaque_piece_percent": 29, "daylight_through_a_10_nm_film_percent": 40, "width_of_hyperbolic_range_eV": 0.0, "absorption_of_a_small_sphere_in_water_um2_per_um3": {"400 to 700 nm": 34, "700 to 1350 nm": 7.1}, "mean_interband_ε2_from_800_to_2500_nm": 17}, "ground_state": {"method": "r²SCAN", "program": "dft", "energy_above_hull_meV_per_atom": 21, "magnetic_order": "none"}, "notes_on_the_results": {"notes": ["The free electrons' plasma energy is 5.42 eV (5.3 across c and 5.6 along c). With the transitions between bands, the lowest plasmon lies at 10.73 eV, where the mean ε₁ rises through zero and ε₂, with the free electrons' part, is 0.22.", "Up to 8 eV, the mean ε₂ of the transitions between bands has a local peak of 9.5 at 1.7 eV. It is already over 1 at 0.3 eV, the lowest energy that is looked at, so no onset is given. A clear window, in which it stays under 1 just above the plasmon, is looked for only where the plasmon lies under 5 eV.", "At 633 nm, depending on the polarisation, it reflects 62% across c and 57% along c, a contrast of 5 points.", "Between 0.5 and 5 eV, a small sphere of it in water absorbs with its most prominent peak at 4.76 eV, where its cross-section for each volume is 154 μm² per μm³ and ε is −2.6 + 2.3i for the polarisation that absorbs most. The sphere's plasmon needs ε₁ near −3.5 and a small ε₂.", "The remaining notes are on the crystal's structure and ground state.", "Another structure of this formula, one from Alexandria in space group Cmcm, lies 9 meV per atom below the crystal."]}, "run_times": {"this_property": ["r²SCAN single point with independent-particle optics (4 atoms, 576 k-points, 63 bands, k·p interpolation between the k-points): 25 s on 4 vCPUs (Intel Xeon)."]}}